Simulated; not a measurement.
{"formula": "SiO2", "space_group": "P6_322", "property": "relaxed structure and formation energy", "method": {"name": "r²SCAN", "program": "dft", "known_error": "On oxides and halides in our tests, it missed measured formation enthalpies by 0.07 eV per atom and volumes by 1% on average. Its competing phases and elements may have used one too. Put on one zero, their energies agreed within 0.13 meV per atom in nine of ten, but about one magnetic run in fifty ended in another state."}, "notes": ["A learned potential took the relaxation's first steps, and DFT finished it. No distortion of lower symmetry was looked for, except any that an order of spins or orbitals brings, so the crystal may be unstable against one.", "The hull is built from a list of measured and predicted phases of these elements, in the same method. Most of those were relaxed by a learned potential and then loosely by DFT, which in a few left the potential's cell as it was.", "A label such as O1 counts that element's sites, in the structure's order.", "The formation energy is relative to diamond Si and O₂ molecules.", "The gap in r²SCAN is typically 20 to 30% too narrow, by our tests."], "values": {"formation_energy_eV_per_atom": -3.009, "energy_above_hull_meV_per_atom": 13, "cohesive_energy_eV_per_atom": 6.46, "band_gap_eV": 6.17, "gap_is_direct": false, "least_direct_gap_eV": 6.22, "density_g_per_cm3": 2.12, "volume_Å3_per_atom": 15.67, "magnetic_order": "none", "dimensions_of_bonding": 3, "is_polar": false, "nearest_neighbours_Å": {"Si–O": 1.6}, "neighbours": {"Si": "4 O (1 at 1.60 and 3 at 1.61 Å) [SiO₄ tetrahedron]", "O1": "2 Si at 1.60 Å (180° apart)", "O2": "2 Si at 1.61 Å (148° apart)"}, "shortest_distances_of_other_pairs_Å": {"Si–Si": 3.1}, "lowest_mixture_of_other_formulas": [{"formula": "Si6O13", "space_group": "C2/m", "share_of_atoms": 0.745, "formation_energy_eV_per_atom": -2.693, "structure_is_from": "the Materials Project"}, {"formula": "Si5O8", "space_group": "P1", "share_of_atoms": 0.255, "formation_energy_eV_per_atom": -2.453, "structure_is_from": "the Materials Project"}], "energy_above_that_mixture_meV_per_atom": -377}, "measured": ["Measured on SiO2 (quartz, P3121): band gap 9.0 eV (approximate).", "Measured on SiO2 (amorphous, fused silica): band gap 9.0 eV (298 K).", "Measured on SiO2 (P3121): band gap 8.6 eV (XPS valence edge plus core-level electron energy loss onset).", "Measured on SiO2 (phase not stated): cohesive energy 445.8 kcal/mol (atomization enthalpy of polymeric solid).", "Measured on SiO2 (phase not stated): cohesive energy 6.24 eV per atom (atomization enthalpy at 298 K, from measured heats, thermochemical cycle).", "Measured on SiO2 (quartz, P3121): cohesive energy 1851 kJ/mol (0 K).", "Measured on SiO2 (α-tridymite): density 2.26 g/cm³.", "Measured on SiO2 (amorphous, fused quartz glass): density 2.2 g/cm³ (293 K).", "Measured on SiO2 (hexagonal quartz-like): density 2.65 g/cm³.", "Measured on SiO2 (phase not stated): formation enthalpy -217.7 kcal/mol (298 K, crystalline).", "Measured on SiO2 (alpha, P3121): formation enthalpy -910.94 kJ/mol (298 K).", "Measured on SiO2 (alpha quartz, P3121): formation enthalpy -910.94 kJ/mol.", "Measured on SiO2 (P42/mnm): optical gap 8.75 eV (single crystal, 290 K, optical absorption threshold).", "Measured on SiO2 (P3121): volume 12.58 Å³/atom (diffraction).", "Measured on SiO2 (P3221): volume 12.57 Å³/atom (diffraction).", "Measured on SiO2 (P3121): volume 12.56 Å³/atom (diffraction)."], "structure": {"cell": {"a": 5.035, "c": 8.565}, "sites": [["Si", "4f", "1/3", "2/3", 0.063], ["O", "2c", "1/3", "2/3", 0.25], ["O", "6g", 0.4129, 0, 0]], "relaxed_in": "r²SCAN", "before_relaxation": {"source": "a calculated one from the Materials Project", "space_group": "P6_322", "cell": {"a": 5.069, "c": 8.558}, "sites": [["Si", "4f", "1/3", "2/3", 0.0629], ["O", "2c", "1/3", "2/3", 0.25], ["O", "6g", 0.4213, 0, 0]]}}, "notes_on_the_results": {"notes": ["Through its 4 O, Si shares corners with 4 Si (Si–O–Si 148 to 180°).", "The crystal lies 13 meV per atom above another structure of this formula, a measured one (COD 9005017) in space group P3_221. That structure has a formation energy of −3.021 eV per atom and 12.6 Å³ per atom, and is listed with 9 atoms in its primitive cell. On its own mesh of k-points, that structure's gap is 6.6 eV in r²SCAN.", "No moments survive from a start with parallel spins.", "The band gap is indirect, from a point near k = (0, 0, 0.17) to Γ. At their nearest, the two edges' k-points lie 0.13 Å⁻¹ apart. The least direct gap lies at a point near k = (0, 0, 0.07). Here k is in the reciprocal axes of the conventional cell."]}, "run_times": {"relaxation_and_ground_state": ["The learned potential PET-MAD, first guess at the structure, which DFT may not use (12 atoms): 15 s on 4 vCPUs (AMD EPYC).", "r²SCAN single point, 2 runs (12 atoms): 10 s (75 k-points, spin-polarised) and 12 s (320 k-points) on 4 vCPUs (AMD EPYC).", "r²SCAN relaxation (12 atoms, 75 k-points, 5 steps): 9 s on 4 vCPUs (AMD EPYC).", "r²SCAN single point with band energies, 3 runs (12 atoms, 75 k-points): from 5 s (bands at 6 k-points) to 13 s (bands at 48 k-points) on 4 vCPUs, summing to 26 s.", "Together these used 4.8 vCPU-minutes."]}}